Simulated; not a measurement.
{"formula": "PbRhH2F8", "space_group": "C2/m", "property": "band gap", "method": {"name": "HSE06, without phonons or spin–orbit coupling", "program": "dft", "known_error": "In our one test on a magnet of a 4d or 5d metal HSE06's gap was about 2 eV wider than the measured one, and in 44 magnetic insulators of 3d metals it missed by 0.7 eV on average."}, "notes": ["Whether the gap is direct is judged in the zone of the magnetic cell, which is twice as large as the crystal's primitive cell and folds its bands.", "Spin–orbit coupling, which is left out, may narrow this gap.", "In our tests on 186 insulators with lead, it took 0.3 eV off the gap in the median, and up to 1.4.", "An atomic sphere holds only a third to three quarters of a 4d or 5d ion's spin.", "The remaining notes are on the crystal's structure and ground state.", "The magnetic orders were compared without spin–orbit coupling, which is strong on Rh, and can change which is lowest.", "r²SCAN+rVV10 can choose the wrong magnetic order, or give one to a crystal that really has none."], "structure": {"cell": {"a": 8.268, "b": 5.32, "c": 7.03, "beta": 101.61}, "sites": [["Pb", "2a", 0, 0, 0], ["Rh", "2c", 0, 0, 0.5], ["H", "4i", 0.2909, 0, 0.768], ["F", "4i", 0.2343, 0, 0.5607], ["F", "4i", 0.3085, 0, 0.912], ["F", "8j", -0.0062, 0.2432, 0.296]], "relaxed_in": "r²SCAN+rVV10", "starting_structure": "a calculated one from the Alexandria database"}, "values": {"band_gap_eV": 1.88, "gap_type": "indirect, but nearly direct", "least_direct_gap_eV": 1.91, "band_gap_with_spin_orbit_eV": null, "sizes_of_the_largest_moments_within_atomic_spheres_μB": {"Rh": 0.62}}, "ground_state": {"method": "r²SCAN+rVV10", "program": "dft", "energy_above_hull_meV_per_atom": 67, "band_gap_eV": 0.23, "band_gap_with_spin_orbit_eV": 0.21, "magnetic_order": "antiferromagnetic"}, "notes_on_the_results": {"notes": ["HSE06 with spin–orbit coupling isn't set up here for magnets. The change that the coupling makes in r²SCAN+rVV10 would leave a gap of 1.87 eV, but what it does to this partly filled shell there needn't hold in HSE06."]}, "run_times": {"this_property": ["HSE06 single point with band energies, 2 runs (24 atoms, 30 k-points, spin-polarised): 1.7 min (bands at 7 k-points) and 2.2 min (bands at 8 k-points) on 16 vCPUs (Intel Xeon)."]}}